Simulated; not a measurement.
{"formula": "TlTaTeO6", "space_group": "P312", "property": "spin–orbit splittings at the band edges", "method": {"name": "r²SCAN with spin–orbit coupling", "program": "dft", "known_error": "In our tests on 11 semiconductors with no atom heavier than tellurium, r²SCAN's split-off energies were typically 5% under the measured ones (in Carrier and Wei, arXiv:cond-mat/0403409), while its gaps are usually too narrow, and its spin splittings have had only one test against measurement (Sakano et al., arXiv:1205.3005)."}, "notes": ["The bands, and so the gap, were made self-consistent with spin–orbit coupling, with no atom moved.", "The remaining notes are on the crystal's structure and ground state.", "The gap in r²SCAN is typically 20 to 30% too narrow, by our tests."], "structure": {"cell": {"a": 5.312, "c": 6.165}, "sites": [["Tl", "1a", 0, 0, 0], ["Ta", "1d", "1/3", "2/3", 0.5], ["Te", "1f", "2/3", "1/3", 0.5], ["O", "6l", 0.3973, 0.0086, 0.6773]], "relaxed_in": "r²SCAN", "starting_structure": "a calculated one from the Alexandria database"}, "values": {"r²SCAN_gap_without_the_coupling_eV": 1.73, "r²SCAN_gap_with_the_coupling_eV": 1.73, "valence_top_at": "A", "conduction_bottom_at": "A", "valence_spin_splitting_meV": 0, "valence_spin_splitting_coefficient_α_eV_Å": "under 0.05", "conduction_spin_splitting_meV": 0, "conduction_spin_splitting_coefficient_α_eV_Å": 0.08}, "ground_state": {"method": "r²SCAN", "program": "dft", "energy_above_hull_meV_per_atom": 87, "magnetic_order": "none"}, "notes_on_the_results": {"notes": ["Without the coupling, neither edge is a threefold level that lies clear of the other bands, so no split-off energy is given.", "Spins at the valence edge: the band's two branches lie within 1 meV of each other. Near A they have no splitting that is linear in k, or one with a coefficient under 0.05 eV Å. The fit gives about 0.013, which is too small to be resolved here.", "Spins at the conduction edge: the band's two branches lie within 1 meV of each other. Near A they part by 2αk, with a linear coefficient α of 0.08 eV Å across [0 0 1] and next to nothing along it. The spins point towards the point or away from it, in a radial pattern, one way where k lies along [0 0 1] and the other way where it lies across that. Their component along any one axis makes up at most 50% of their squared length, with each direction of k weighted by its splitting squared. Rashba's pattern makes up 0% of the spins' squared length, with the same weights.", "The remaining notes are on the crystal's structure and ground state.", "The crystal lies 87 meV per atom above another structure of this formula, one built by analogy with a form of TlTaWO₆, in space group Ima2."]}, "run_times": {"this_property": ["r²SCAN+SOC single point with band energies (9 atoms, 81 k-points, with a search for the band edges over many further k-points): 14 s on 16 vCPUs (AMD EPYC)."]}}